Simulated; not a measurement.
{"defect": "interstitial O", "place": "0.5 Å into the Ge from interface 2, the lower (001) face of Ge under Al₂O₃", "stack": "Al₂O₃ on Ge(001)", "series": ["interstitial O in a stack of Al₂O₃ on Ge(001), by its depth at interface 2, the lower (001) face of Ge under Al₂O₃"], "model": "The clean cell has 242 atoms and is 11.4 × 11.4 Å in the plane. It repeats 17 Å of Ge and 13 Å of amorphous Al₂O₃, with no vacuum. The cell is a periodic stack of 17 Å of Ge(001), at its own r²SCAN lattice in the plane, and 13 Å of amorphous Al₂O₃, of about 3.1 g/cm³. The channel's two faces have 25 Ge–O and 4 Ge–H bonds, and 2 Ge–Ge between their own atoms. The film has just enough oxygen to close every shell. The learned potentials NEP89 and PET-MAD melted the film and cooled it over about 140 ps, with restraints that kept the faces' chosen bonds, the layers and a small dipole, and kept it from crystallising. It was chosen from several such quenches for a clean gap and a weak field in the channel, in r²SCAN. r²SCAN made and undid 12 defects in it, to let it settle, and relaxed its atoms and its period. A real interface has many local structures, and this is only one model. ", "method": "Plane-wave PAW DFT in our DFT code, with waves that fade out about a cutoff of 510 eV and end at 561, the one k-point (¼, ¼, ¼) and 0.01 eV of Gaussian smearing. The meta-GGA r²SCAN and the screened hybrid HSE06 each relaxed all the atoms, at a fixed lattice. The learned potential PET-MAD, which knows no charge, relaxed 74 starts near this site and proposed 27 forms. Rough neutral single points, and then the relaxed states' orbitals, suggested which charges could be stable with the Fermi level between about -1.6 and 2.5 eV on HSE06's scale below. No charge past ±4 was tried, nor past ±2 in a cell that differs from the clean one only by an O atom or an added H. r²SCAN relaxed the likeliest forms, and some that were built by rule, with the charge +1, 0, −1 or −2. In each charge that it held, it also relaxed any new form among the lowest two that another learned potential found from those forms and 32 or more distortions. That search had two rounds, whose starts and forms are counted together, repeats included. The second had more and other distortions, and handed up to twice as many forms to r²SCAN. HSE06 relaxed the lowest of them and further starts, with the charge +1, 0, −1 or −2. Each charge's lowest state was then solved again, in every functional, with a free spin and a search for lower electronic states. A charge counts only if it stays at the defect. Its periodic images are removed by this study's own solution of Komsa and Pasquarello's model, with a Gaussian charge and a fitted dipole between layers of calculated permittivity, lined up at the far atoms. As a check, HSE06 relaxed each state again in a cell of twice the area, without that search. A layer's band edges are calculated apart, in the same functional on a k-mesh, and lined up by the potential at its inner atoms. They are the bulk material's, and lack a thin layer's confinement, though a monolayer's are those of the lone sheet. A crystal's have r²SCAN's shift from spin–orbit coupling, which nothing else has, and a glass's lie in the tails of its bands. No energy has vibrations or temperature.", "known_errors": "Against 10 measured levels of dangling bonds at Si and SiC under SiO₂, HSE06 was 0.58 eV off on average (28% of the gap). That failed our check, as it did no better between like cases than predicting no change. On Si its +1/0 levels were on average 0.31 eV too low (28%), and its 0/−1 levels 0.13 eV too high (12%). On SiC those of a C adatom over a second-layer C, which may not be the measured centre, were 2.01 eV too high (62%). Against 46 measured levels of main-group defects in bulk crystals, placed in the middle of such stacks' channels, HSE06 gave a value for 43, and was 0.13 eV off on average (7% of the gap). That missed our marks, but beat predicting no change between like cases. Against 24 measured levels of transition metals placed likewise, HSE06 was 0.18 eV off on average (13% of the gap). That passed our check. Against 9 measured levels in insulators, which are less surely assigned, HSE06 gave a value for 7, and was 0.54 eV off on average (8% of the insulator's calculated gap), mostly too low. That missed our marks, but beat predicting no change between like cases. Against 36 measured valence offsets at insulators, HSE06 was 0.73 eV off on average (36% of their size), mostly too low. That missed our marks, but beat predicting no change between like cases. HSE06's isotropic hyperfine couplings were a median of 22% from 9 measured ones. That missed our marks, but beat predicting no change between like cases. This stack's HSE06 barrier for holes from Ge into amorphous Al₂O₃, as a mean over its interfaces, is 0.90 eV (28%) under one laboratory's measurement. A 4×4 k-mesh moved r²SCAN's formation energies of seven defects by up to 0.03 eV (about 1%) in a stack on Si that is 12 Å wide, and a Si vacancy's by 0.18 eV (about 5%) in one of 11 Å. The search for forms had one round unless the method says two, and it can miss a lower one, above all in a glass. After one round, a harder search put some charge over 0.1 eV lower in r²SCAN in 18 of 70 random defects, by 0.55 eV on average (19% of those formation energies) and up to 1.3. After two, a third round did so in 8 of 50 others, by 0.47 eV on average (23% of those formation energies) and up to 1.0. A state with fewer than two unpaired electrons had our DFT code's light search for lower electronic states, and its standard one lowered none of 180 such states. In 139 defects, VASP's r²SCAN levels on the same structures differed by 0.02 eV on average (0.8% of the first layer's HSE06 gap).", "notes": ["In HSE06 these atoms have left their sites in the clean stack, by up to 2.0 Å: in charge −1 and −2, Ge2. The energies and levels of such a charge include that rearrangement.", "In HSE06's charge −1 and −2 the added atom has pushed one of the stack's own over 2 Å away. The place given is the added atom's, and the trap may lie several Å from it.", "A cell of twice the area moves HSE06's energy of charge 0 by +0.28 eV, −1 by +0.32 eV and −2 by +0.19 eV, so the values aren't converged to better than that.", "In charge −2 it lies 0.6 Å into the amorphous Al₂O₃ from interface 2, the lower (001) face of Ge under Al₂O₃.", "At a level outside the gap of Ge, one of the two charges would in time give its carrier to those bands. It stays at the defect here, since this thin cell's gap is wider or its own atoms hold it."], "conventions": "Edges, levels and orbitals count from each functional's own valence edge of Ge, where that layer comes nearest to the defect. A formation energy has the Fermi level there, and exchanges atoms with O₂ molecules. Atoms keep their numbers in the clean stack. The near atoms' places count from the defect's centre, with z across the layers. Each is at its periodic image nearest that, so a bond may cross the cell's edge. An IAO charge is an atom's charge in our DFT code's intrinsic atomic orbitals. A distortion includes any shift of whole layers against each other, which so small a cell can exaggerate.", "band_edges_eV": {"HSE06": {"Ge": {"valence": 0.0, "conduction": 0.67}, "amorphous Al₂O₃": {"valence": -2.26, "conduction": 3.18}}, "HISS": {"Ge": {"valence": 0.0, "conduction": 0.93}, "amorphous Al₂O₃": {"valence": -2.7, "conduction": 3.81}}, "TASK": {"Ge": {"valence": 0.0, "conduction": 0.73}, "amorphous Al₂O₃": {"valence": -1.77, "conduction": 4.34}}, "r²SCAN": {"Ge": {"valence": 0.0, "conduction": 0.26}, "amorphous Al₂O₃": {"valence": -1.65, "conduction": 2.73}}, "G₀W₀ from HSE06, in the bulk crystal, on HSE06's scale, with no like correction to the defect's levels": {"known_error": "G₀W₀'s edges aren't shown to be better than the hybrids'.", "Ge": {"valence": -0.51, "conduction": 0.27}}}, "lowest held charges as the Fermi level rises through the gap of Ge": {"HSE06": ["0"], "HISS": ["0"], "TASK": ["0", "−1"], "r²SCAN": ["0"]}, "charge_transition_levels": [{"charges": "0/−1", "eV": {"HSE06": 0.87, "HISS": 1.09, "TASK": 0.68, "r²SCAN": 0.55}, "against Ge": {"over the conduction edge": ["HSE06", "HISS", "r²SCAN"], "in the gap": ["TASK"]}, "in_HSE06": {"both_charges_can_be_the_lowest": false, "mass_weighted_distortion_angstrom_root_u": 27.4, "note": "The two charges differ in their bonds, so the distortion and any relaxation energy include that rebonding, which may have a barrier.", "from the edges of Ge, eV": {"over_valence": 0.87, "under_conduction": -0.2}, "from the edges of amorphous Al₂O₃, eV": {"over_valence": 3.12, "under_conduction": 2.31}, "at the fixed atoms of charge −1": {"relaxation_energy_eV": 0.47}, "eV in a cell of twice the area": 0.91}}, {"charges": "0/−2", "eV": {"HSE06": 0.85, "HISS": 1.21, "TASK": 0.7, "r²SCAN": 0.5}, "against Ge": {"over the conduction edge": ["HSE06", "HISS", "r²SCAN"], "in the gap": ["TASK"]}, "in_HSE06": {"both_charges_can_be_the_lowest": true, "mass_weighted_distortion_angstrom_root_u": 29.1, "note": "The two charges differ in their bonds, so the distortion and any relaxation energy include that rebonding, which may have a barrier.", "from the edges of Ge, eV": {"over_valence": 0.85, "under_conduction": -0.18}, "from the edges of amorphous Al₂O₃, eV": {"over_valence": 3.1, "under_conduction": 2.34}, "eV in a cell of twice the area": 0.8}}, {"charges": "−1/−2", "eV": {"TASK": 0.73, "r²SCAN": 0.45}, "against Ge": {"over the conduction edge": ["HSE06", "HISS", "TASK", "r²SCAN"]}, "in_HSE06": {"both_charges_can_be_the_lowest": false, "mass_weighted_distortion_angstrom_root_u": 15.8, "that without the shift of the whole Ge against the rest": 12.5, "note": "The two charges differ in their bonds, so the distortion and any relaxation energy include that rebonding, which may have a barrier.", "from the edges of Ge, eV": {"under_conduction": -0.16}, "from the edges of amorphous Al₂O₃, eV": {"over_valence": 3.08, "under_conduction": 2.36}, "eV in a cell of twice the area": 0.69}}], "U = E(q+1) + E(q−1) − 2E(q), in eV, by q": {"−1": {"HSE06": -0.04, "HISS": 0.25, "TASK": 0.05, "r²SCAN": -0.1}}, "charge_states": [{"charge": "0", "in_HSE06": {"net_spin_moment_mu_B": 0, "atoms": [{"atom": "O243", "bonds_angstrom": {"Ge1": 1.851, "Ge4": 1.896, "Ge2": 2.064}, "bond_angles_degrees": [100.8, 115.1, 134.7], "iao_charge": -0.78}, {"atom": "Ge1", "bonds_angstrom": {"O111": 1.724, "O108": 1.794, "O243": 1.851, "Ge9": 2.501}, "bond_angles_degrees": [82.8, 100.6, 111.3, 116.5, 116.8, 124.5], "iao_charge": 1.21, "iao_charge_in_the_clean_stack": 0.87}, {"atom": "Ge10", "bonds_angstrom": {"Ge4": 2.427, "Ge18": 2.535, "Ge19": 2.546, "Ge15": 2.571}, "bond_angles_degrees": [92.5, 104.4, 106.0, 106.6, 108.7, 136.1], "iao_charge": 0.02, "iao_charge_in_the_clean_stack": -0.06}, {"atom": "Ge4", "bonds_angstrom": {"H114": 1.504, "O110": 1.765, "O243": 1.896, "Ge10": 2.427}, "bond_angles_degrees": [92.7, 103.9, 107.9, 109.7, 110.4, 130.5], "iao_charge": 0.98, "iao_charge_in_the_clean_stack": 0.64}, {"atom": "Ge15", "bonds_angstrom": {"Ge20": 2.442, "Ge23": 2.471, "Ge7": 2.507, "Ge10": 2.571}, "bond_angles_degrees": [95.6, 100.2, 102.4, 104.7, 113.8, 139.6], "iao_charge": -0.01, "iao_charge_in_the_clean_stack": -0.06}], "new_bonds_angstrom": {"Ge1–O243": 1.85, "Ge2–O243": 2.06, "Ge4–O243": 1.9, "Ge10–Ge15": 2.57}, "broken_bonds_angstrom": {"Ge1–Ge10": 4.04, "Ge4–Ge15": 3.95}, "largest_move_of_a_host_atom_angstrom": {"within 5 Å": 1.61, "beyond": 0.33}, "included_correction_for_periodic_images_eV": 0.0, "near_atoms_angstrom": {"O243": [0.0, 0.0, 0.0], "Ge1": [-1.81, 0.27, -0.3], "Ge4": [0.68, -1.67, -0.59], "Ge2": [0.69, 1.94, -0.05], "O108": [1.7, -1.2], "O111": [-2.18, -1.13, -1.24], "H114": [0.18, -1.96, -1.98], "Ge13": [2.32, 0.85, 1.48], "O110": [2.42, -1.51, -0.79], "Ge18": [0.99, -0.76, 2.87], "Ge10": [0.16, -2.75, 1.52], "O112": [1.5, 2.57, -1.46], "O166": [0.88, 0.42, -3.6], "Ge5": [3.7, -0.62, 0.11], "Ge12": [-0.68, 3.51, 1.35], "Al183": [-1.57, 2.02, -2.89], "Ge9": [-3.46, 0.91, 1.46], "Ge19": [-1.93, -3.6, 2.69], "Ge15": [1.89, -4.65, 1.71], "Ge20": [0.72, 4.91, 2.88], "Ge23": [3.63, -3.53, 3.07], "Ge7": [3.5, 5.44, 0.26]}}, "change of HSE06's formation energy in a cell of twice the area, eV": 0.28, "higher_forms_without_the_electronic_search": {"HSE06": [{"eV_higher": 0.11, "net_spin_moment_mu_B": 0, "new_bonds_angstrom": {"Ge1–O224": 1.84, "Ge2–O243": 1.77, "Ge4–O243": 1.75, "Ge10–Ge15": 2.6, "Al120–O207": 1.86}, "broken_bonds_angstrom": {"Ge1–Ge10": 4.64, "Ge2–O108": 2.87, "Ge4–Ge15": 4.01, "Ge94–O131": 2.72, "Al191–O224": 2.8, "O207–Al209": 2.75}}, {"eV_higher": 0.37, "net_spin_moment_mu_B": 0, "new_bonds_angstrom": {"Ge1–O243": 1.86, "Ge2–O166": 1.8, "Ge2–O243": 1.74, "O112–Al196": 2.16}, "broken_bonds_angstrom": {"Ge1–O108": 3.3, "Ge2–Ge12": 4.04, "Ge2–Ge13": 3.6}}], "r²SCAN": [{"eV_higher": 0.15, "net_spin_moment_mu_B": 0, "new_bonds_angstrom": {"Ge1–O224": 1.85, "Ge2–O243": 1.77, "Ge4–O243": 1.75, "Ge10–Ge15": 2.6, "Al120–O207": 1.87}, "broken_bonds_angstrom": {"Ge1–Ge10": 4.61, "Ge2–O108": 2.85, "Ge4–Ge15": 4.0, "Ge94–O131": 2.73, "Al191–O224": 2.77, "O207–Al209": 2.77}}, {"eV_higher": 0.21, "net_spin_moment_mu_B": 0, "new_bonds_angstrom": {"Ge1–O243": 1.87, "Ge2–O166": 1.81, "Ge2–O243": 1.74, "O112–Al196": 2.13}, "broken_bonds_angstrom": {"Ge1–O108": 3.28, "Ge2–Ge12": 4.05, "Ge2–Ge13": 3.57}}, {"eV_higher": 3.1, "net_spin_moment_mu_B": 0, "new_bonds_angstrom": {"Ge1–O243": 1.94, "Ge2–O243": 1.94, "O108–O243": 1.48}, "broken_bonds_angstrom": {"Ge1–O108": 2.61, "Ge2–O108": 2.59}}, {"eV_higher": 3.24, "net_spin_moment_mu_B": 0, "new_bonds_angstrom": {"O166–O243": 1.47, "Al183–O243": 1.86}}]}}, {"charge": "−1", "formation_energy_eV": {"HSE06": -0.96, "HISS": -0.85, "r²SCAN": -1.45}, "in_HSE06": {"atoms": [{"atom": "O243", "bonds_angstrom": {"Ge2": 1.733, "Ge1": 1.857}, "bond_angles_degrees": [128.4], "iao_charge": -0.79}, {"atom": "Ge1", "bonds_angstrom": {"O111": 1.763, "O243": 1.857, "Ge10": 2.413, "Ge9": 2.559}, "bond_angles_degrees": [88.3, 101.9, 109.3, 109.8, 113.2, 132.8], "iao_charge": 0.87, "iao_charge_in_the_clean_stack": 0.87}, {"atom": "O108", "bonds_angstrom": {"Al183": 1.696, "Ge2": 1.701}, "bond_angles_degrees": [117.2], "iao_charge": -0.86, "iao_charge_in_the_clean_stack": -0.76}, {"atom": "Ge2", "bonds_angstrom": {"O108": 1.701, "O243": 1.733, "O112": 1.796, "O166": 1.809}, "bond_angles_degrees": [86.7, 102.7, 103.0, 112.0, 114.3, 137.8], "iao_charge": 1.59, "iao_charge_in_the_clean_stack": 0.89}, {"atom": "Ge12", "bonds_angstrom": {"Ge17": 2.487, "Ge20": 2.509, "Ge3": 2.531}, "bond_angles_degrees": [88.0, 98.3, 113.3], "iao_charge": -0.06, "iao_charge_in_the_clean_stack": -0.06}, {"atom": "Ge13", "bonds_angstrom": {"Ge21": 2.463, "Ge18": 2.502, "Ge5": 2.51}, "bond_angles_degrees": [99.2, 101.4, 101.9], "iao_charge": -0.12, "iao_charge_in_the_clean_stack": -0.1}], "new_bonds_angstrom": {"Ge1–O243": 1.86, "Ge2–O166": 1.81, "Ge2–O243": 1.73, "O112–Al196": 2.1}, "broken_bonds_angstrom": {"Ge1–O108": 3.34, "Ge2–Ge12": 3.95, "Ge2–Ge13": 3.49}, "largest_move_of_a_host_atom_angstrom": {"within 5 Å": 2.02, "beyond": 0.66}, "hirshfeld_spins": {"Ge13": 0.22, "Ge12": 0.18, "Ge3": 0.07, "Ge5": 0.07}, "hyperfine_couplings_MHz": [{"atom": "Ge12", "isotope": "Ge-73", "isotropic": -188.4, "principal_values": [-204.1, -181.5, -179.6]}, {"atom": "Ge13", "isotope": "Ge-73", "isotropic": -161.4, "principal_values": [-183.0, -151.4, -149.9]}, {"atom": "Ge3", "isotope": "Ge-73", "isotropic": -26.5, "principal_values": [-35.0, -22.4, -22.0]}, {"atom": "Ge5", "isotope": "Ge-73", "isotropic": -13.6, "principal_values": [-22.1, -9.6, -8.9]}], "localised_orbitals": [{"eV": 0.46, "spin": "up", "share_on_the_near_atoms": 0.42, "largest_shares": {"Ge13": 0.17, "Ge12": 0.15, "Ge3": 0.06, "Ge14": 0.06}}], "included_correction_for_periodic_images_eV": -0.06, "near_atoms_angstrom": {"O243": [0.24, -0.1, -0.59], "Ge1": [-1.43, -0.54, 0.09], "Ge2": [0.64, 1.05, -1.81], "Ge10": [-0.36, -2.15, 1.52], "Ge13": [2.14, 0.93, 1.34], "O108": [-0.67, 2.14, -1.76], "O111": [-2.21, -1.27, -1.32], "Ge18": [0.94, -0.6, 2.91], "O110": [2.64, -1.99, -0.53], "Ge4": [1.36, -3.11, 0.03], "O166": [0.9, 0.27, -3.42], "Ge12": [-0.38, 3.3, 1.26], "Ge9": [-3.17, 0.79, 1.42], "O112": [2.02, 2.13, -2.23], "Ge5": [3.67, -0.73, 0.24], "H114": [0.89, -3.63, -1.31], "Ge17": [-1.84, 2.18, 2.94], "Al183": [-1.71, 2.15, -3.1], "Ge3": [-2.48, 4.22, 0.18], "Ge21": [3.67, 2.1, 2.87], "Ge20": [0.74, 4.94, 2.8]}}, "change of HSE06's formation energy in a cell of twice the area, eV": 0.32, "higher_forms_without_the_electronic_search": {"r²SCAN": [{"eV_higher": 0.24, "new_bonds_angstrom": {"Ge1–O243": 1.82, "Ge2–O243": 1.8}, "broken_bonds_angstrom": {"Ge1–O108": 2.91, "Ge2–Ge13": 3.03}}, {"eV_higher": 0.27, "new_bonds_angstrom": {"Ge2–O166": 1.83, "Ge2–O243": 1.71, "Ge13–O243": 1.86, "O112–Al196": 2.07}, "broken_bonds_angstrom": {"Ge1–O108": 2.99, "Ge2–Ge12": 3.82, "Ge2–Ge13": 3.45}}, {"eV_higher": 0.31, "new_bonds_angstrom": {"Ge1–O243": 1.76, "Ge2–O166": 1.89, "Ge2–O243": 1.85, "O108–Al239": 1.93, "O112–Al196": 1.89}, "broken_bonds_angstrom": {"Ge1–O108": 4.15, "Ge2–Ge12": 3.92, "Ge2–Ge13": 2.85}}]}}, {"charge": "−2", "in_HSE06": {"net_spin_moment_mu_B": 0, "atoms": [{"atom": "O243", "bonds_angstrom": {"Ge1": 1.772, "Ge2": 1.971, "Al183": 2.12}, "bond_angles_degrees": [88.1, 134.1, 135.4], "iao_charge": -0.79}, {"atom": "Ge1", "bonds_angstrom": {"O111": 1.758, "O243": 1.772, "Ge10": 2.465, "Ge9": 2.501}, "bond_angles_degrees": [96.4, 100.9, 110.2, 110.2, 118.8, 120.0], "iao_charge": 0.89, "iao_charge_in_the_clean_stack": 0.87}, {"atom": "O108", "bonds_angstrom": {"Al183": 1.785, "Ge2": 1.81, "Al239": 1.874}, "bond_angles_degrees": [101.5, 104.7, 148.9], "iao_charge_in_the_clean_stack": -0.76}, {"atom": "Ge2", "bonds_angstrom": {"O108": 1.81, "O112": 1.903, "O166": 1.91, "O243": 1.971, "Ge13": 2.767}, "iao_charge": 1.18, "iao_charge_in_the_clean_stack": 0.89}, {"atom": "Ge12", "bonds_angstrom": {"Ge17": 2.488, "Ge3": 2.501, "Ge20": 2.501}, "bond_angles_degrees": [84.3, 100.0, 107.0], "iao_charge": -0.12, "iao_charge_in_the_clean_stack": -0.06}], "new_bonds_angstrom": {"Ge1–O243": 1.77, "Ge2–O166": 1.91, "Ge2–O243": 1.97, "O108–Al239": 1.87, "O112–Al196": 1.86, "Al183–O243": 2.12}, "broken_bonds_angstrom": {"Ge1–O108": 4.09, "Ge2–Ge12": 3.76}, "largest_move_of_a_host_atom_angstrom": {"within 5 Å": 2.06, "beyond": 0.29}, "included_correction_for_periodic_images_eV": 0.16, "near_atoms_angstrom": {"O243": [-0.88, 0.81, -1.07], "Ge1": [-1.77, -0.35, -0.07], "Ge2": [1.01, 1.14, -1.5], "Ge10": [-1.96, 1.29], "Ge13": [2.1, 0.77, 1.01], "Ge18": [0.79, -0.51, 2.76], "O111": [-2.3, -1.39, -1.39], "O110": [2.56, -1.9, -0.69], "Ge4": [1.25, -3.03], "O166": [1.08, 0.2, -3.16], "O108": [0.16, 2.61, -2.13], "Ge12": [-0.44, 3.25, 1.25], "Al183": [-1.4, 2.0, -2.75], "Ge9": [-3.46, 0.82, 1.35], "Ge5": [3.73, -0.81, 0.12], "H114": [0.81, -3.47, -1.51], "O112": [2.48, 2.08, -2.27], "Ge17": [-2.03, 2.21, 2.85], "Al239": [1.57, 3.83, -2.26], "Ge3": [-2.5, 4.21, 0.21], "Ge20": [0.54, 5.03, 2.71]}}, "change of HSE06's formation energy in a cell of twice the area, eV": 0.19, "higher_forms_without_the_electronic_search": {"r²SCAN": [{"eV_higher": 0.22, "net_spin_moment_mu_B": 0, "new_bonds_angstrom": {"Ge1–O243": 1.79, "Ge2–O166": 1.94, "Ge2–O243": 1.81, "O112–Al196": 1.95}, "broken_bonds_angstrom": {"Ge1–O108": 3.35, "Ge2–Ge12": 3.74}}, {"eV_higher": 0.29, "net_spin_moment_mu_B": 0, "new_bonds_angstrom": {"Ge1–O243": 1.81, "Ge2–O243": 1.83}}, {"eV_higher": 0.35, "net_spin_moment_mu_B": 0, "new_bonds_angstrom": {"Ge1–O243": 1.81, "Ge4–O243": 1.8}, "broken_bonds_angstrom": {"Ge1–Ge9": 3.22, "Ge4–Ge15": 3.1}}, {"eV_higher": 0.4, "net_spin_moment_mu_B": 0, "new_bonds_angstrom": {"Ge2–O243": 1.74, "O112–Al183": 2.04, "O135–Al165": 2.16, "O166–Al183": 1.88, "Al196–O243": 1.82}, "broken_bonds_angstrom": {"Ge2–Ge12": 3.41, "O137–Al183": 2.86}}]}}], "to_add_to_HSE06's_formation_energies_eV": {"with O from amorphous Al₂O₃ that is in equilibrium with the element Al": 5.0}, "charges_tried_and_not_held": {"HSE06": {"+1": "a hole lay in the stack's own filled states, wholly or in part"}, "r²SCAN": {"+1": "a hole lay in the stack's own filled states, wholly or in part"}}, "agreement_of_the_functionals": {"formation_energies_of_one_sign": "2 of 3"}, "levels_in_a_second_code_eV": {"about": "Single points in VASP 6.6.1, at 600 eV in r²SCAN and 450 eV in HSE06, on the same structures, in the lowest of the spins tried and with no test of where the charge lies, with the same correction, and lined up with our DFT code's band edges by the middle of the clean cell's gap.", "r²SCAN": {"0/−1": 0.55, "0/−2": 0.47, "−1/−2": 0.39}}, "run_times": ["r²SCAN relaxation in our DFT code, 7 runs (242 to 243 atoms): 102 to 1,018 s each on 16 vCPUs (AMD EPYC, AMD EPYC 9755, Intel Xeon, Intel Xeon 6975P-C, Intel Xeon Platinum 8488C).", "search of the defect's forms with the learned potential PET-MAD, 2 runs (243 atoms): 278 to 292 s each on 16 vCPUs (Intel Xeon).", "r²SCAN single point with a search for lower states in our DFT code (242 atoms): 150 s on 16 vCPUs (AMD EPYC).", "r²SCAN rough single points on the proposed forms in our DFT code, 8 runs (243 atoms): 46 to 268 s each on 16 vCPUs (AMD EPYC, AMD EPYC 9755, Intel Xeon, Intel Xeon 6975P-C).", "r²SCAN relaxation in our DFT code, 16 runs (242 to 243 atoms): 12 to 20 s each on one H100.", "relaxations with a learned potential, and not DFT, 6 runs (243 atoms): 4 to 12 s each on one shared H100.", "r²SCAN single point with a search for lower states in our DFT code, 3 runs (243 atoms): 13 to 16 s each on one H100.", "HSE06 relaxation in our DFT code (242 atoms): 231 s on 32 vCPUs (AMD EPYC).", "HSE06 single point with a search for lower states in our DFT code, 6 runs (242 to 243 atoms): 46 to 168 s each on one H100.", "HSE06 relaxation in our DFT code, 10 runs (243 to 485 atoms): 20 to 95 s each on one H100.", "HISS single point with a search for lower states in our DFT code, 3 runs (243 atoms): 60 to 88 s each on one H100.", "HISS single point with a search for lower states in our DFT code (242 atoms): 83 s on one H200.", "TASK single point with a search for lower states in our DFT code, 3 runs (243 atoms): 14 to 19 s each on one H100.", "TASK single point with a search for lower states in our DFT code (242 atoms): 160 s on 16 vCPUs (AMD EPYC)."]}